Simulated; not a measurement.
{"formula": "BiTeI", "space_group": "P2_1/m", "property": "point defect", "of": {"defect": "interstitial I"}, "method": {"name": "r²SCAN+rVV10 supercell at one k-point, searched from several starting structures in PBEsol, corrected for its size, and set against HSE06's band edges", "program": "VASP 6.6.1, with our DFT code for the band edges and the permittivity, and pydefect 0.10.1 for the correction"}, "notes": ["Charges from +1 to −1 were calculated, in a supercell of 48 atoms whose images lie 13.5 Å apart. There, at one mean-value k-point, away from Γ, VASP relaxed nine defect structures with PBEsol, and then, with r²SCAN+rVV10, the best at each charge that the defect held. A relaxation stops, often at its first step in the second functional, once it is predicted to gain under 4 meV more in the first or 8 meV in the second, and that gain is counted. One that runs out of steps may have up to 50 meV left. The size correction (after Kumagai and Oba) uses a static permittivity of 8 to 36 by axis.", "Only its likeliest places were calculated, so a lower one may have been missed. Only the nearest neighbours are listed, so longer bonds may be left out.", "The remaining notes are on the crystal's structure and ground state.", "Without spin–orbit coupling, the gap in r²SCAN+rVV10 of a compound of Pb, Bi or Po can be far wider than the real one, as it is in PbTe and Bi₂Te₃.", "With spin–orbit coupling a gap in r²SCAN+rVV10 is usually too narrow, so it needn't be nearer the real one than the gap without."], "caution": "Some of these results are doubtful; see the notes after them.", "values": {"host_band_gap_eV": 1.73, "stable_charges": [1, -1], "further_charges_may_be_stable": true, "transition_levels": [{"charges": "+1/-1", "above_valence_band_eV": 1.14, "below_conduction_band_eV": 0.59}], "formation_energy_with_fermi_level_at_valence_band_top_eV": {"+1": 1.41, "-1": 3.69}, "formation_energy_with_fermi_level_in_mid_gap_eV": 2.27, "growth_for_these_energies": {"chemical_potentials_from_elements_at_0_K_eV": {"I": -0.74}, "in_equilibrium_with": ["solid Bi₂Te₃ from the Materials Project", "solid Bi₄Te₃ from the Materials Project"]}}, "structure": {"cell": {"a": 6.97, "b": 4.36, "c": 7.677, "beta": 90.81}, "sites": [["Bi", "2e", 0.0129, 0.25, 0.2288], ["Te", "2e", 0.7359, 0.25, 0.9208], ["I", "2e", 0.273, 0.25, 0.5887]], "relaxed_in": "r²SCAN+rVV10", "starting_structure": "a calculated one from the Alexandria database"}, "ground_state": {"method": "r²SCAN+rVV10", "program": "our DFT code", "energy_above_hull_meV_per_atom": 10, "magnetic_order": "none"}, "notes_on_the_results": {"notes": ["Aligned by the mean electrostatic potential, HSE06's valence-band top lies 0.19 eV below r²SCAN+rVV10's, and its conduction-band bottom 0.07 eV above r²SCAN+rVV10's, whose gap is 1.46 eV with the supercell's settings. These values leave out spin–orbit coupling, which narrows the ground state's gap by 1.02 eV. Unless it is said below, a deep level stays put while those edges move, so its depth changes by that edge's shift.", "The level (+1/−1) is where those two charges cross, but the charge 0 may be stable between them, since the search for a trapped electron found only one that has at most a quarter of its orbital on any one atom, and whose depth this method can't give. The charge of −1 may not be stable at all, since the state at a charge of 0 may lie lower.", "At a charge of −1, it has 2 Bi at 3.26 to 3.33 Å, 3 Te at 3.38 Å and 3 I at 3.46 to 3.49 Å. At a charge of +1, it has 2 Te at 2.82 to 3.36 Å and 1 Bi at 3.02 Å, and one Te atom has moved 1.4 Å away from it.", "By these energies the crystal can't form from I₂ at 1000 K and 1 bar (−1.06 eV for I), so the growth that needs the least of that gas is taken, whether or not it is the best. From its element at 0 K, whatever else that would form, it costs 0.74 eV less.", "These further numbers aren't settled. A state at a charge of 0 isn't counted, since a carrier might trap itself more deeply. If it is counted, then by r²SCAN+rVV10's own states, at +1, 0 and −1, the metastable (+1/0) lies 0.37 eV below the conduction-band bottom. At a charge of 0 the search for a trapped electron found one that is bound by 0.14 eV, but only 24% of it lies on its leading atom. The distortion that traps the electron costs 0.17 eV, so that its light would peak at 1.41 eV.", "The remaining notes are on the crystal's structure and ground state.", "The crystal lies 10 meV per atom above another structure of this formula, one from the Materials Project in space group P3m1."], "on_the_method": {"known_error": "This sort of defect wasn't checked systematically, but donors' levels deeper than 0.1 eV were 0.4 eV from measured ones on average, and anion vacancies' 0.6 eV; formation energies were 0.5 eV off for Schottky and Frenkel pairs, nearly all in halides, and a like calculation of neutral oxygen vacancies was 0.8 eV off."}}, "run_times": {"this_property": ["Our DFT code, r²SCAN single point, 2 runs (6 atoms): 10 s (48 k-points) and 14 s (168 k-points) on 4 vCPUs (Intel Xeon).", "Our DFT code, r²SCAN single point with band energies, 4 runs (6 atoms): from 11 s (105 k-points, bands at 4 k-points) to 26 s (48 k-points, bands at 95 k-points) on 4 vCPUs (Intel Xeon), summing to 65 s.", "Our DFT code, HSE06 single point with band energies (6 atoms, 48 k-points, bands at 5 k-points): 60 s on 16 vCPUs (AMD EPYC).", "Our DFT code, r²SCAN DFPT Γ-point phonons, permittivity and Born charges with their ground state (6 atoms, 72 k-points, 270-point k-mesh for the density and further k-points of its own for the field's response): 55 s on 16 vCPUs (AMD EPYC).", "pydefect, finite-size charge corrections, 12 runs: 2 to 4 s each on 4 vCPUs (AMD EPYC), summing to 38 s.", "Its runs, timed or not, include those on the perfect crystal, and any on an element, but not those behind its hull of competing phases."]}}